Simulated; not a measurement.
{"formula": "Ti2MnAl3", "space_group": "P6_3/mmc", "property": "relaxed structure and formation energy", "method": {"name": "r²SCAN", "program": "dft", "known_error": "On magnetic metals in our tests, it missed measured formation enthalpies by 0.08 eV per atom and volumes by 2% on average. Its competing phases and elements may have used any of our builds. Put on one zero, their energies agreed within 0.13 meV per atom in nine of ten, but about one magnetic run in fifty ended in another state."}, "notes": ["A learned potential took the relaxation's first steps, and DFT finished it. No distortion of lower symmetry was looked for, except any that an order of spins or orbitals brings, so the crystal may be unstable against one.", "The hull is built from a list of measured and predicted phases of these elements, in the same method. Most of those were relaxed by a learned potential and then loosely by DFT, which in a few left the potential's cell as it was.", "In our tests the cohesive energies of 22 transition metals missed by 0.4 eV per atom on average, and a compound carries its elements' errors in proportion.", "The states at the Fermi level are averaged over about 0.1 eV.", "The formation energy is relative to ω-Ti (lower in r²SCAN than its usual form), antiferromagnetic δ-Mn (lower in r²SCAN than its usual form) and fcc Al.", "Our list of phases has no other structure of this formula, so none was compared.", "r²SCAN can give a metal moments that are too large, or that the real one lacks, and can choose the wrong order."], "caution": "Some of these results are doubtful; see the notes after them.", "values": {"formation_energy_eV_per_atom": -0.387, "energy_above_hull_meV_per_atom": 29, "cohesive_energy_eV_per_atom": 4.28, "band_gap_eV": 0.0, "states_at_fermi_level_per_eV_per_atom": 0.42, "unenhanced_sommerfeld_coefficient_mJ_per_K2_per_mol_of_atoms": 0.98, "density_g_per_cm3": 4.11, "volume_Å3_per_atom": 15.59, "magnetic_order": "antiferromagnetic", "kind_of_order_is_decided_in_this_method": true, "net_moment_μB_per_formula_unit": 0.0, "dimensions_of_bonding": 3, "is_polar": false, "nearest_neighbours_Å": {"Al–Al": 2.53, "Mn–Al": 2.54, "Ti–Al": 2.92}, "neighbours": {"Ti": "9 Al (3 at 2.92 and 6 at 3.01 Å), 3 Mn at 3.00 Å and 4 Ti (3 at 3.11 and 1 at 3.17 Å)", "Mn": "6 Al at 2.54 Å and 6 Ti at 3.00 Å [icosahedron]", "Al": "4 Al (2 at 2.53 and 2 at 2.60 Å), 2 Mn at 2.54 Å and 6 Ti (2 at 2.92 and 4 at 3.01 Å) [icosahedron]"}, "lowest_mixture_of_other_formulas": [{"formula": "TiAl2", "space_group": "I4_1/amd", "share_of_atoms": 0.565, "formation_energy_eV_per_atom": -0.471, "structure_is_from": "the Materials Project"}, {"formula": "Ti3Mn8Al5", "space_group": "I4/mmm", "share_of_atoms": 0.232, "formation_energy_eV_per_atom": -0.321, "structure_is_from": "our own calculations"}, {"formula": "Ti2MnAl", "space_group": "F-43m", "share_of_atoms": 0.203, "formation_energy_eV_per_atom": -0.368, "structure_is_from": "the Materials Project"}], "energy_above_that_mixture_meV_per_atom": 29}, "structure": {"cell": {"a": 5.125, "c": 8.225}, "sites": [["Ti", "4f", "1/3", "2/3", 0.0576], ["Mn", "2a", 0, 0, 0], ["Al", "6h", 0.8311, 0.6622, 0.25]], "relaxed_in": "r²SCAN", "before_relaxation": {"source": "a calculated one from the Alexandria database", "space_group": "P6_3/mmc", "cell": {"a": 5.082, "c": 8.156}, "sites": [["Ti", "4f", "1/3", "2/3", 0.0514], ["Mn", "2a", 0, 0, 0], ["Al", "6h", 0.8336, 0.6672, 0.25]]}}, "notes_on_the_results": {"notes": ["In its magnetic order, a distortion shifts atoms by up to 0.05 Å, which is averaged out in the structure that is given."]}, "run_times": {"relaxation_and_ground_state": ["The learned potential PET-OMat, first guess at the structure, which DFT may not use (12 atoms): 8 s on 4 vCPUs (Intel Xeon).", "r²SCAN single point, 7 runs (12 atoms, spin-polarised): from 12 s (75 k-points) to 15 s (288 k-points, light settings) on 4 vCPUs (AMD EPYC), summing to 94 s.", "r²SCAN single point, 8 runs (spin-polarised): from 7 s (24 atoms, 147 k-points, light settings) to 19 s (24 atoms, 224 k-points) on 16 vCPUs, summing to 93 s.", "r²SCAN relaxation (12 atoms, 320 k-points, spin-polarised, 6 steps): 48 s on 16 vCPUs (AMD EPYC).", "r²SCAN relaxation, 2 runs (spin-polarised): 14 s (12 atoms, 320 k-points, 6 steps) and 20 s (24 atoms, 108 k-points, 5 steps) on 16 vCPUs (AMD EPYC).", "r²SCAN single point with band energies (24 atoms, 224 k-points, bands at 135 k-points, spin-polarised): 40 s on 16 vCPUs (AMD EPYC).", "Together these used 64 vCPU-minutes."]}}